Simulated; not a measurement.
{"formula": "RbCuUS3", "space_group": "Cmcm", "property": "relaxed structure and formation energy", "method": {"name": "r²SCAN", "program": "dft", "known_error": "On compounds of Pa to Cm in our tests, with or without rVV10, it missed over 50 measured formation enthalpies by 0.07 to 0.08 eV per atom and 147 volumes by 2.2% on average."}, "notes": ["A learned potential took the relaxation's first steps, and DFT finished it. No distortion of lower symmetry was looked for, except any that an order of spins or orbitals brings, so the crystal may be unstable against one.", "In our tests the cohesive energies of 22 transition metals missed by 0.4 eV per atom on average, and a compound carries its elements' errors in proportion.", "In our tests the cohesive energies of Th to Cm missed by up to 1 eV per atom.", "The states at the Fermi level are averaged over about 0.1 eV.", "A label such as S1 counts that element's sites, in the structure's order.", "The formation energy is relative to bcc Rb, fcc Cu, α-U and orthorhombic S₈.", "A partly filled 5f shell has several states in r²SCAN, and a calculation can end in one that is up to 0.1 eV per atom above the lowest, with another gap and another ranking of the magnetic orders.", "The moments on uranium are the spins alone, without the orbital moment, which opposes the spin and is usually as large or larger. The real moments on uranium, and their order, may be quite different, or they may vanish.", "Uranium has no stable isotope, so this crystal is radioactive.", "r²SCAN can give a metal moments that are too large, or that the real one lacks, and can choose the wrong order."], "caution": "Some of these results are doubtful; see the notes after them.", "structure": {"cell": {"a": 4.007, "b": 14.546, "c": 10.361}, "sites": [["Rb", "4c", 0, 0.2584, 0.25], ["Cu", "4c", 0, 0.5347, 0.25], ["U", "4a", 0, 0, 0], ["S", "4c", 0, 0.9442, 0.25], ["S", "8f", 0, 0.3817, 0.5623]], "relaxed_in": "r²SCAN", "before_relaxation": {"source": "a measured one from the Crystallography Open Database", "space_group": "Cmcm", "cell": {"a": 3.989, "b": 14.399, "c": 10.296}, "sites": [["Rb", "4c", 0, 0.258, 0.25], ["Cu", "4c", 0, 0.535, 0.25], ["U", "4a", 0, 0, 0], ["S", "4c", 0, 0.9415, 0.25], ["S", "8f", 0, 0.3789, 0.559]]}}, "values": {"formation_energy_eV_per_atom": -1.513, "cohesive_energy_eV_per_atom": 4.67, "band_gap_eV": 0.0, "states_at_fermi_level_per_eV_per_atom": 0.29, "unenhanced_sommerfeld_coefficient_mJ_per_K2_per_mol_of_atoms": 0.68, "density_g_per_cm3": 5.31, "volume_Å3_per_atom": 25.16, "magnetic_order": "ferromagnetic", "kind_of_order_is_decided_in_this_method": false, "net_moment_μB_per_formula_unit": 2.0, "dimensions_of_bonding": 3, "is_polar": false, "nearest_neighbours_Å": {"Cu–S": 2.29, "U–S": 2.71, "Rb–S": 3.36}, "neighbours": {"Rb": "8 S (2 at 3.36, 4 at 3.46 and 2 at 3.70 Å)", "Cu": "4 S (2 at 2.29 and 2 at 2.40 Å) and 4 U at 3.31 Å [CuS₄ tetrahedron, angles 107 to 116°]", "U": "6 S (2 at 2.71 and 4 at 2.72 Å) and 4 Cu at 3.31 Å [US₆ octahedron, angles 85 to 95°]", "S1": "2 Cu at 2.40 Å (113° apart), 2 U at 2.71 Å and 2 Rb at 3.36 Å", "S2": "1 Cu at 2.29 Å, 2 U at 2.72 Å and 3 Rb (2 at 3.46 and 1 at 3.70 Å)"}, "shortest_distances_of_other_pairs_Å": {"Rb–Cu": 3.82}}, "measured": ["Measured at 153 K: a = 3.989 Å, b = 14.399 Å and c = 10.296 Å (Yao et al., Inorganic Chemistry, 2008; COD 4305435). The relaxed volume is 2.1% larger. In the measured cell, the relaxed fractional coordinates put every atom within 0.06 Å of its measured place.", "Measured: volume 24.64 Å³/atom (153 K, diffraction)."], "notes_on_the_results": {"notes": ["No energy above the hull was calculated in this method.", "The magnetic order is undecided, since the lowest states are too close to rank with confidence.", "Its electrons could fill whole bands, but these overlap the next by at least 1.10 eV. r²SCAN puts the filled 5f levels of uranium too high and the empty ones too low, which can close a gap, and then makes its magnetic order unreliable.", "The f electrons can settle in several states here, and a plain start needn't reach the lowest. So after a first relaxation and search of the magnetic orders, the DFT code searched for it, on coarse settings and with no symmetry imposed. The r²SCAN structure and order were then found again, starting from that search's orbitals. A lower state may still exist, as in a larger cell. Each search of the orbitals was also tried with a negligible U, of 10⁻⁶ eV, which can change where it ends. The crystal isn't compared with competing phases, since their orbitals weren't searched in that way. The ground state wasn't run with spin–orbit coupling."]}, "run_times": {"relaxation_and_ground_state": ["r²SCAN single point, 25 runs: from 35 s (12 atoms, 48 k-points, spin-polarised) to 25 min (24 atoms, 96 k-points, spin-polarised, light settings) on 4 vCPUs, summing to 2.7 h.", "r²SCAN single point, 16 runs (spin-polarised): from 57 s (12 atoms, 81 k-points, light settings) to 7.4 min (24 atoms, 96 k-points) on 16 vCPUs (AMD EPYC), summing to 49 min.", "r²SCAN relaxation, 6 runs (spin-polarised): from 1.9 min (24 atoms, 36 k-points, 4 steps) to 12 min (24 atoms, 72 k-points, 7 steps) on 16 vCPUs (AMD EPYC), summing to 33 min.", "r²SCAN relaxation (12 atoms, 144 k-points, spin-polarised, 7 steps): 8.5 min on 4 vCPUs (Intel Xeon).", "r²SCAN search for the lowest filling of the orbitals, 6 runs (spin-polarised, light settings): from 53 s (12 atoms, 10 k-points) to 2.5 min (24 atoms, 6 k-points) on 4 vCPUs (Intel Xeon), summing to 9.5 min.", "r²SCAN single point with band energies, 2 runs (12 atoms, 288 k-points, spin-polarised): 5.3 min (bands at 20 k-points) and 6.7 min (bands at 160 k-points) on 4 vCPUs (Intel Xeon).", "Together these used 34 vCPU-hours."]}}